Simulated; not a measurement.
{"formula": "NiPtCl6", "space_group": "P-31c", "property": "one free layer's structure and bands, and the energy to peel it off the crystal", "method": {"name": "r²SCAN+U+rVV10 (U = 2.4 eV on Ni), with HSE06 for the gap that is marked so", "program": "dft", "known_error": "Layers with moments or a Hubbard U are all but untested against measurement, and in our tests of r²SCAN+rVV10 on others its exfoliation energies lay within the wide scatter of measurements for three crystals and 35% under the one measurement for a fourth, the gaps of 11 monolayers were on average a fifth narrower than tunnelling spectra give on a substrate (which itself narrows them), and the ionisation energies of three dichalcogenides were within 0.15 eV of the usual values on a substrate, so that with the narrow gaps their affinities came out 0.4 to 0.6 eV too large, while wide-gap BN's ionisation energy was 1.5 eV too small. Those tests were all without HSE06."}, "notes": ["The layer's gap and levels depend on the Hubbard U, and on the program: in our tests on three such layers, two programs' gaps differed by 0.03 to 0.5 eV.", "The layer's other figures leave out spin–orbit coupling.", "The free layer keeps the order of spins that it has within the crystal, though the crystal as a whole is antiferromagnetic, and no other was tried.", "The shortest contact between the crystal's layers is Cl–Cl.", "The layer was relaxed with about 14 Å of vacuum between its images, keeping its symmetry, and wasn't tested for distortions or unstable vibrations. Its cell is converged to about 0.3% by its stress, with any steps made between relaxations in fixed cells.", "The space group and the ground state are the bulk crystal's, as are the sizes of the errors in the later notes, though their warnings about the method hold for the layer too.", "The remaining notes are on the crystal's structure and ground state.", "In our tests on five chlorides and bromides, the gap in r²SCAN with a U was up to 1.5 eV too narrow.", "r²SCAN+U+rVV10 can choose the wrong magnetic order, or give one to a crystal that really has none."], "caution": "Some of these results are doubtful; see the notes after them.", "values": {"exfoliation_energy_meV_per_Å2": 14.1, "exfoliation_energy_meV_per_atom": 55, "layer_band_gap_eV": 2.44, "layer_gap_is_direct": null, "layer_least_direct_gap_within_one_spin_eV": 2.47, "layer_least_direct_gap_at": "a point 0.7 of the way from Γ to K", "layer_band_gap_hse06_eV": 3.46, "layer_band_gap_with_spin_orbit_eV": 2.39, "layer_ionisation_energy_eV": 7.76, "layer_electron_affinity_eV": 5.32, "layer_magnetic_order": "ferromagnetic", "layer_net_moment_μB_per_formula_unit": 2.0, "layer_thickness_between_outermost_nuclei_Å": 2.67, "layer_strain_when_freed_percent": 0.0, "layer_spacing_in_the_crystal_Å": 5.67, "shortest_contact_between_layers_Å": 3.6}, "structure": {"free_layer": {"layer_group_in_its_standard_setting": "p312", "cell": {"a": 6.008, "b": 6.008, "gamma": 120.0}, "columns": ["element", "x", "y", "height_Å", "moment_within_its_sphere_μB"], "atoms": [["Ni", 0.3333, 0.6667, 0.0, 1.67], ["Pt", 0.0, 0.0, 0.0, 0.0], ["Cl", 0.0134, 0.6894, -1.337, 0.04], ["Cl", 0.3107, 0.324, -1.337, 0.04], ["Cl", 0.676, 0.9866, -1.337, 0.04], ["Cl", 0.0134, 0.324, 1.337, 0.04], ["Cl", 0.3107, 0.9866, 1.337, 0.04], ["Cl", 0.676, 0.6894, 1.337, 0.04]], "relaxed_in": "r²SCAN+U+rVV10 (U = 2.4 eV on Ni)"}, "bulk_crystal": {"cell": {"a": 6.008, "c": 11.333}, "sites": [["Ni", "2a", 0, 0, 0.25], ["Pt", "2c", "1/3", "2/3", 0.25], ["Cl", "12i", 0.0217, 0.3425, 0.1323]], "relaxed_in": "r²SCAN+U+rVV10 (U = 2.4 eV on Ni)", "starting_structure": "a guess, made by putting other elements into another crystal's structure, and relaxing or resizing it with learned potentials"}}, "ground_state": {"method": "r²SCAN+U+rVV10", "program": "dft", "energy_above_hull_meV_per_atom": 0, "magnetic_order": "antiferromagnetic"}, "notes_on_the_results": {"notes": ["The layer's gap comes out indirect, with its valence top at Γ and its conduction bottom at a point 0.6 of the way from Γ to K, but by under 0.1 eV, too little for the method to settle.", "In HSE06, by the DFT code, at the same positions and without spin–orbit coupling, the layer's gap is 3.46 eV. The crystal's gap in HSE06 is 3.29 eV.", "In the DFT code's r²SCAN+U+rVV10, the layer's gap is 2.39 eV with spin–orbit coupling and 2.44 eV without. The run with the coupling was started with the spins along the layer's normal."]}, "run_times": {"this_property": ["r²SCAN+U+rVV10 single point, 3 runs (spin-polarised): from 24 s (8 atoms, 16 k-points, cell with vacuum) to 40 s (16 atoms, 48 k-points) on 4 vCPUs (Intel Xeon), summing to 89 s.", "r²SCAN+U+rVV10 single point, 7 runs (16 atoms, 48 k-points, spin-polarised): 10 to 40 s each on 16 vCPUs, summing to 3.2 min.", "r²SCAN+U+rVV10 relaxation in a fixed cell (8 atoms, 16 k-points, spin-polarised, cell with vacuum, 4 steps): 27 s on 4 vCPUs (Intel Xeon).", "r²SCAN+U+rVV10 single point with band energies, 5 runs (8 atoms, spin-polarised, cell with vacuum): from 12 s to 46 s (both of those: 16 k-points, bands at 48 k-points) on 16 vCPUs, summing to 1.9 min.", "HSE06 single point with band energies, 2 runs (bands at 4 k-points, spin-polarised): 71 s (8 atoms, 12 k-points, cell with vacuum) and 92 s (16 atoms, 32 k-points) on 16 vCPUs.", "r²SCAN+U+rVV10+SOC single point with band energies (8 atoms, 12 k-points, bands at 17 k-points, cell with vacuum): 25 s on 16 vCPUs (Intel Xeon).", "Together these used 2.3 vCPU-hours."]}}